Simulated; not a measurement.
{"formula": "C6H6CdN10O2S", "space_group": "P-1", "property": "surface energy and band edges", "of": {"face": "(1 0 2)", "termination": "H (out of CHO), with N (out of HN2) at 0.41 Å, C at 0.70 Å, CO at 1.46 Å, HN (out of HN2) at 1.63 Å, CO (out of CHO) at 1.92 Å and NS at 2.27 Å beneath it as cut"}, "method": {"name": "r²SCAN+rVV10 on a slab", "program": "dft"}, "notes": ["The cut isn't flat, but goes round some atoms.", "The cut breaks 2.7 Cd–N (2.31 to 2.33 Å) bonds per nm², for the two new faces together.", "The slab is bare and stoichiometric. A learned potential (PET-OMat) chose its cut and starting positions, from which r²SCAN+rVV10 relaxed it, with its middle held.", "The remaining notes are on the crystal's structure and ground state.", "r²SCAN makes azides too stable beside N₂. So an azide can seem stable though the real one would release energy by giving off N₂.", "The gap in r²SCAN+rVV10 is typically 20 to 30% too narrow, by our tests."], "caution": "Some of these results are doubtful; see the notes after them.", "structure": {"cell": {"a": 6.535, "b": 9.841, "c": 10.751, "alpha": 64.88, "beta": 81.98, "gamma": 89.3}, "sites": [["Cd", "2i", 0.2335, 0.0103, 0.072], ["C", "2i", 0.0056, 0.3831, 0.183], ["C", "2i", 0.0976, 0.8569, 0.7485], ["C", "2i", 0.1493, 0.3125, 0.1312], ["C", "2i", 0.2521, 0.6728, 0.3368], ["C", "2i", 0.2792, 0.602, 0.4721], ["C", "2i", 0.3145, 0.8514, 0.3954], ["O", "2i", 0.4197, 0.5442, 0.7347], ["O", "2i", 0.4885, 0.1783, 0.364], ["N", "2i", 0.0834, 0.1642, 0.1745], ["N", "2i", 0.0784, 0.1486, 0.8793], ["N", "2i", 0.1518, 0.7256, 0.7401], ["N", "2i", 0.1659, 0.1895, 0.7628], ["N", "2i", 0.2438, 0.2298, 0.6489], ["N", "2i", 0.2734, 0.8266, 0.2913], ["N", "2i", 0.3192, 0.7174, 0.5091], ["N", "2i", 0.324, 0.6388, 0.0059], ["N", "2i", 0.3795, 0.758, 0.9858], ["N", "2i", 0.4354, 0.8829, 0.9632], ["H", "2i", -0.0053, 0.4979, 0.1684], ["H", "2i", 0.1954, 0.959, 0.6989], ["H", "2i", 0.222, 0.6238, 0.2681], ["H", "2i", 0.2935, 0.3605, 0.0646], ["H", "2i", 0.2774, 0.4849, 0.5439], ["H", "2i", 0.3449, 0.959, 0.3952], ["S", "2i", 0.3772, 0.6971, 0.6623]], "relaxed_in": "r²SCAN+rVV10", "starting_structure": "a measured one from the Crystallography Open Database", "slab": {"atoms": 156, "thickness_A": 12.5, "surface_cell": {"a": 9.84, "b": 15.72, "gamma": 73.7}}}, "values": {"surface_energy_J_per_m2": null, "ionisation_energy_eV": null, "electron_affinity_eV": null}, "ground_state": {"method": "r²SCAN+rVV10", "program": "dft", "energy_above_hull_meV_per_atom": 405, "magnetic_order": "none"}, "notes_on_the_results": {"notes": ["More than 3.5 Å below the face, neighbouring atoms move 0.5 Å against each other as the slab relaxes, so it may no longer be a piece of this crystal. So its figures are unreliable, and none is given as a value."], "on_the_method": {"known_error": "None applies, since it gives no value."}}, "run_times": {"this_property": ["The learned potential PET-OMat, first guess at the structure, which DFT may not use (52 atoms): 32 s on 4 vCPUs (AMD EPYC).", "The learned potential PET-OMat, screening and relaxations of candidate slabs, 5 runs: from 13 s (at most 128 atoms) to 16 min (at most 200 atoms, 1 face) on 16 vCPUs, summing to 47 min.", "r²SCAN+rVV10 relaxation in a fixed cell, 10 runs (cell with vacuum): from 64 s (156 atoms, 4 k-points, 7 steps) to 9.3 min (156 atoms, 16 k-points, 18 steps) on 16 vCPUs, summing to 37 min.", "r²SCAN+rVV10 single point, 17 runs: from 10 s (52 atoms, 30 k-points) to 2.3 min (156 atoms, 30 k-points, cell with vacuum) on 16 vCPUs, summing to 13 min.", "r²SCAN+rVV10 single point with band energies, 6 runs: from 6 s (52 atoms, 12 k-points, bands at 1 k-point) to 3.8 min (260 atoms, 6 k-points, bands at 14 k-points, cell with vacuum) on 16 vCPUs (AMD EPYC), summing to 9.2 min.", "HSE06 single point with band energies (52 atoms, 12 k-points, bands at 2 k-points): 30 s on 32 vCPUs (AMD EPYC).", "HSE06 single point, 4 runs (cell with vacuum): from 64 s (104 atoms, 4 k-points) to 3.5 min (104 atoms, 6 k-points) on 16 vCPUs (AMD EPYC), summing to 8.9 min.", "Together these used 31 vCPU-hours.", "These runs were for 5 cuts of its faces together."]}}